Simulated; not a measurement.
{"formula": "LaNiGa2", "space_group": "Cmmm", "property": "optical response and colour of a metal", "method": {"name": "r²SCAN", "program": "dft", "known_error": "In our tests on 21 metals, its reflectance near 633 nm missed the measured one by 4 percentage points in the median, but by 19 to 28 in copper, TiN and AuAl₂, and in an earlier test by 38 in VN."}, "notes": ["The spectrum is that of independent particles, without local fields or spin–orbit coupling. The free electrons' damping isn't calculated, but taken as 0.1 eV. The transitions between bands are smeared by 0.1 eV, and their lifetimes, which would smooth peaks and dips, are left out.", "A reflectance is a flat surface's at normal incidence, and the colour is that of its mirror reflection in daylight. They and ε are means over polarisations. The film is free-standing and has that mean ε, and the sunlight is AM1.5G. The sphere is far smaller than the wavelength, and a value for a range is a mean over photon energy.", "r²SCAN misplaces the f levels of La, so the transitions from or to them are unreliable.", "The lowest plasmon is taken as the first energy at which ε₁ rises through zero with an ε₂ under 2, or under 5 if that zero is sharp. The strongest peak of energy loss can lie far higher. Over 8 eV ε₁ often grazes zero, so the plasmon can be many eV wide, and another zero could have counted. Its energy hasn't been tested against measurement."], "structure": {"cell": {"a": 4.237, "b": 17.577, "c": 4.242}, "sites": [["La", "4i", 0, 0.3587, 0], ["Ni", "4j", 0, 0.0712, 0.5], ["Ga", "2a", 0, 0, 0], ["Ga", "2c", 0.5, 0, 0.5], ["Ga", "4j", 0, 0.2093, 0.5]], "relaxed_in": "r²SCAN", "starting_structure": "a calculated one from the Materials Project"}, "values": {"unscreened_plasma_energy_of_free_electrons_eV": 4.0, "least_unscreened_plasma_energy_over_polarisations_eV": 2.02, "polarisation_of_plasmon_and_onset": "along c", "lowest_plasmon_eV": 13.35, "interband_onset_eV": null, "reflectance_percent": {"450 nm": 46, "550 nm": 46, "633 nm": 50, "650 nm": 50}, "permittivity_at_633_nm": {"ε1": -1.1, "ε2": 15}, "interband_ε2": {"0.5 eV": 39, "0.75 eV": 34, "1 eV": 28, "1.25 eV": 21, "1.5 eV": 20, "2 eV": 15, "3 eV": 11, "5 eV": 8.8}, "plasmonic_quality_−ε1/ε2_at_633_nm": 0.07, "colour_CIELAB": {"L*": 74, "a*": 2, "b*": 1, "C*": 2}, "sunlight_absorbed_by_an_opaque_piece_percent": 45, "daylight_through_a_10_nm_film_percent": 32, "width_of_hyperbolic_range_eV": 0.0, "absorption_of_a_small_sphere_in_water_um2_per_um3": {"400 to 700 nm": 19, "700 to 1350 nm": 6.8}, "mean_interband_ε2_from_800_to_2500_nm": 28}, "ground_state": {"method": "r²SCAN", "program": "dft", "energy_above_hull_meV_per_atom": 0, "magnetic_order": "none"}, "notes_on_the_results": {"notes": ["The free electrons' plasma energy is 4.00 eV (4.6 along a, 2.0 along b and 4.8 along c). The plasmon is given for light polarised along c, where the crystal conducts best. That polarisation's ε₁ first rises through zero at 1.82 eV, but with an ε₂ of 13 that is too damped to count as a plasmon. The lowest zero that is sharp, or has little loss, is the plasmon at 13.35 eV.", "For light polarised along c, the ε₂ of the transitions between bands is already over 1 at 0.3 eV, the lowest energy that is looked at, so no onset is given. A clear window, in which it stays under 1 just above the plasmon, is looked for only where the plasmon lies under 5 eV.", "At 633 nm, by axis, ε is −0.58 + 12i along a, −3.2 + 21i along b and 0.59 + 13i along c. Depending on the polarisation, it reflects 47% along a, 57% along b and 46% along c, a contrast of 11 points.", "The absorption of a small sphere of it in water has no strong, clear peak between 0.5 and 5 eV, but rises to 57 μm² per μm³ by 5 eV. The sphere's plasmon needs ε₁ near −3.5 and a small ε₂.", "From 0.53 eV to 1.75 eV, ε₁ is negative for one polarisation and positive for another, and that is the widest of several such stretches. But to count as hyperbolic it has to be larger in size than ε₂ in both, and no such range is 0.05 eV wide. Within that stretch it comes nearest at 0.96 eV, where ε is −18 + 33i along a, 12 + 30i along b and −15 + 26i along c."]}, "run_times": {"this_property": ["r²SCAN single point with independent-particle optics (8 atoms, 384 k-points, 80 empty bands): 17 min on 4 vCPUs (AMD EPYC)."]}}